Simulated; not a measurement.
{"material": "amorphous As₁₉Ge₁₁Se₇₀", "family": "infrared chalcogenide glasses", "design": {"base": "Se", "second": "As", "second_percent": 19, "third": "Ge", "third_percent": 11, "fourth": null, "fourth_percent": 0}, "nominal_atomic_percent": {"As": 19.0, "Ge": 11.0, "Se": 70.0}, "method": "One cell of this glass, which learned potentials quenched from the melt and DFT then relaxed. One cell's values scatter about the glass's. The melts were cooled under a load, which was chosen to bring six trial glasses near their measured densities. So fast a quench leaves more disorder than a real glass has, and the composition may really crystallise or unmix. VASP then calculated the cells in r²SCAN+rVV10 at one k-point, without spin. A cell counts as relaxed if no force is over 0.15 eV/Å. A learned potential proposes how the ions follow a strain or a field, and directions in which it slides are pinned. That can leave one cell's modulus a fifth too high. The moduli are Voigt's averages, an upper bound. Neighbours are counted within 0.4 Å of the sum of their covalent radii but not across four-membered rings, and their means are over the atoms. The mean bond length averages each kind of bond's median. The formation energy is from the elements' crystals and molecules, whose runs had their own cutoff and k-meshes, with no correction. The electrons' responses are plain r²SCAN's. The spectrum is of independent electrons on a finer mesh, with the empty bands raised by HSE06's shift. Tauc's line is fitted where α is 100,000 to 400,000 per cm. The index is at 1550 nm, from that spectrum alone. The index leaves out the defects' absorption, below the Tauc gap or under 0.25 eV in r²SCAN. A nearly gapless cell's index can be a fifth from the others'.", "check_against_measurements": {"summary": "Against measurements on chalcogenide films and glasses, this method's mean error, and its root-mean-square error in a change, were: density 3% low and 4% (32 cases, and 1 with no value); Young's modulus 14% low and 20% (32 cases); index 7% high and 11% (18 cases); dielectric constant κ 4% high and 24% (8 cases, and 2 with no value); Tauc gap 22% low and 29% (27 cases). Over amorphous materials of all sorts, they were 1% high and 2% for 50 bond lengths, and 1% high and 13% for 53 coordination numbers. Between like materials the Tauc gap did no better than predicting no change. There were too few cases to judge dielectric constant κ. No formation energy or thermal conductivity was compared.", "properties": {"density": {"bar": "met", "least_change_taken_as_resolved": "10%"}, "Young's modulus": {"bar": "missed, with an error in a change of 20%, against a bar of 13% and 44% for predicting no change", "least_change_taken_as_resolved": "22%"}, "refractive index": {"bar": "missed, with an error in a change of 11%, against a bar of 3.5% and 22% for predicting no change", "least_change_taken_as_resolved": "13%"}, "mean bond length": {"bar": "missed, with an error in a change of 2.7% among films, against a bar of 2% and 22% for predicting no change", "least_change_taken_as_resolved": "4%"}, "mean coordination number": {"bar": "missed, with an error in a change of 13% (15% among films), against a bar of 10% and 69% for predicting no change", "least_change_taken_as_resolved": "17%"}}, "failed": {"Tauc gap, between like materials": "an error in a change of 29%, against a bar of 9% and 24% for predicting no change"}}, "atoms_in_the_cell": {"As": 18, "Ge": 11, "Se": 68}, "density_g_per_cm3": 4.225, "youngs_modulus_gpa": 13.007, "mean_coordination": 2.412, "mean_bond_length_angstrom": 2.396, "formation_energy_ev_per_atom": -0.086, "static_dielectric_constant": 8.309, "refractive_index": 2.561, "tauc_gap_ev": 1.715, "bulk_modulus_gpa": 11.765, "shear_modulus_gpa": 4.943, "electronic_dielectric_constant": 6.41, "hse06_gap_between_levels_at_gamma_ev": 2.101, "failures": [], "structure_from_the_learned_potential": {"cubic_cell_side_angstrom": 14.308, "positions_angstrom": {"As": [[0.229, 12.704, 2.295], [8.067, 12.242, 13.524], [8.548, 12.766, 3.4], [0.18, 12.727, 8.909], [2.885, 3.089, 12.197], [10.133, 4.844, 3.442], [2.347, 7.26, 3.857], [2.01, 10.719, 11.071], [10.962, 1.848, 13.788], [10.534, 8.665, 13.264], [7.578, 3.839, 6.048], [7.632, 13.943, 6.614], [11.739, 8.621, 5.484], [6.003, 9.246, 1.208], [5.271, 10.66, 9.369], [11.196, 5.34, 13.592], [12.339, 14.11, 6.96], [14.075, 7.287, 13.825]], "Ge": [[1.789, 3.905, 9.099], [2.926, 2.361, 1.191], [4.112, 0.137, 5.393], [9.27, 11.125, 6.354], [14.257, 6.071, 6.304], [3.66, 5.94, 0.94], [5.398, 5.291, 8.673], [3.465, 11.75, 3.041], [8.719, 6.98, 1.551], [11.662, 10.531, 8.848], [12.69, 10.696, 0.7]], "Se": [[9.665, 9.925, 11.397], [3.242, 5.731, 9.584], [13.239, 12.951, 0.24], [5.425, 4.982, 6.322], [10.744, 8.56, 9.8], [4.192, 1.836, 10.492], [9.836, 12.011, 8.468], [3.084, 9.696, 9.199], [7.835, 0.567, 4.414], [2.237, 12.153, 1.068], [3.155, 7.282, 6.13], [9.444, 8.783, 6.192], [1.924, 13.09, 10.499], [7.544, 8.52, 2.911], [10.597, 3.539, 12.121], [0.039, 4.005, 7.522], [8.517, 4.136, 8.254], [3.106, 2.234, 4.812], [8.351, 7.656, 13.61], [13.676, 10.476, 2.835], [6.353, 11.635, 0.844], [2.947, 1.931, 8.5], [5.663, 9.874, 11.623], [5.024, 13.501, 3.427], [13.275, 2.327, 14.268], [2.918, 8.102, 0.279], [10.901, 6.996, 2.531], [10.593, 1.803, 4.68], [1.86, 7.275, 12.644], [11.953, 6.525, 6.667], [0.533, 5.605, 4.058], [5.518, 5.636, 13.786], [8.135, 0.093, 0.295], [1.78, 1.428, 3.056], [10.022, 0.656, 10.435], [9.903, 13.832, 1.717], [5.816, 3.276, 13.858], [6.621, 3.418, 9.525], [11.24, 14.257, 12.305], [12.946, 10.216, 6.897], [13.531, 0.631, 8.885], [6.968, 11.654, 6.066], [10.376, 10.201, 0.793], [7.782, 0.8, 11.15], [5.59, 0.735, 7.168], [13.734, 0.473, 5.082], [1.851, 11.56, 4.827], [4.264, 5.935, 3.217], [6.46, 8.927, 8.159], [13.003, 11.604, 10.462], [5.257, 2.631, 1.703], [1.854, 4.446, 0.658], [4.533, 9.635, 3.136], [6.924, 12.947, 11.468], [1.101, 8.023, 6.979], [13.703, 9.607, 13.184], [6.703, 7.094, 9.589], [12.485, 4.252, 1.058], [10.537, 12.232, 4.653], [12.932, 6.095, 12.1], [3.917, 11.146, 12.542], [2.543, 1.09, 13.555], [10.722, 1.586, 7.013], [12.831, 2.543, 4.4], [8.738, 5.762, 5.206], [2.914, 12.743, 6.563], [0.753, 3.253, 11.13], [8.42, 4.627, 1.736]]}}, "structure_relaxed_by_dft": {"cubic_cell_side_angstrom": 14.349, "positions_angstrom": {"As": [[0.22, 12.867, 2.253], [8.061, 12.181, 13.601], [8.548, 12.811, 3.422], [0.086, 12.79, 9.001], [2.873, 3.066, 12.286], [10.088, 4.923, 3.479], [2.439, 7.222, 3.74], [1.999, 10.691, 10.949], [11.13, 1.778, 13.893], [10.496, 8.735, 13.314], [7.51, 3.849, 5.997], [7.625, 13.96, 6.624], [11.861, 8.692, 5.451], [5.909, 9.421, 1.329], [5.361, 10.592, 9.423], [11.129, 5.328, 13.793], [12.401, 14.156, 6.983], [14.082, 7.278, 13.929]], "Ge": [[1.84, 3.936, 9.126], [2.983, 2.311, 1.247], [4.075, 0.234, 5.451], [9.289, 11.119, 6.363], [0.075, 6.011, 6.214], [3.828, 5.914, 0.811], [5.439, 5.3, 8.717], [3.393, 11.885, 3.106], [8.663, 7.127, 1.625], [11.642, 10.54, 8.902], [12.737, 10.758, 0.692]], "Se": [[9.559, 9.933, 11.418], [3.274, 5.789, 9.572], [13.269, 13.01, 0.18], [5.379, 4.997, 6.367], [10.681, 8.582, 9.842], [4.212, 1.83, 10.583], [9.834, 12.034, 8.471], [3.087, 9.833, 9.009], [7.841, 0.582, 4.437], [2.237, 12.215, 1.075], [3.258, 7.491, 5.989], [9.57, 8.77, 6.203], [1.861, 13.098, 10.578], [7.528, 8.701, 2.976], [10.494, 3.524, 12.349], [0.034, 4.051, 7.605], [8.51, 4.056, 8.194], [3.067, 2.329, 4.87], [8.289, 7.805, 13.724], [13.679, 10.671, 2.862], [6.273, 11.797, 0.875], [2.934, 1.886, 8.626], [5.459, 9.566, 11.602], [4.986, 13.597, 3.507], [13.42, 2.459, 14.309], [3.1, 8.03, 14.327], [10.859, 7.082, 2.573], [10.612, 1.9, 4.739], [1.754, 7.139, 12.628], [12.09, 6.483, 6.448], [0.894, 5.323, 4.097], [5.745, 5.445, 13.816], [8.308, 0.053, 0.171], [1.77, 1.47, 3.11], [10.097, 0.628, 10.441], [9.948, 13.866, 1.759], [5.875, 3.059, 13.868], [6.662, 3.416, 9.551], [11.431, 14.337, 12.257], [12.99, 10.237, 6.983], [13.542, 0.671, 8.928], [6.986, 11.653, 6.04], [10.444, 10.227, 0.87], [7.864, 0.704, 11.19], [5.602, 0.707, 7.24], [13.726, 0.508, 5.064], [1.75, 11.738, 4.867], [4.476, 6.074, 3.078], [6.588, 8.911, 8.166], [12.942, 11.638, 10.538], [5.335, 2.443, 1.69], [1.989, 4.433, 0.669], [4.507, 9.808, 3.284], [7.036, 12.881, 11.477], [1.124, 8.069, 6.769], [13.712, 9.588, 13.236], [6.804, 7.077, 9.599], [12.466, 4.221, 1.169], [10.535, 12.271, 4.679], [12.871, 6.063, 12.274], [3.943, 11.143, 12.407], [2.456, 1.073, 13.653], [10.736, 1.562, 7.055], [12.861, 2.621, 4.496], [8.716, 5.803, 5.283], [2.878, 12.876, 6.6], [0.774, 3.367, 11.173], [8.317, 4.777, 1.807]]}}, "run_times": ["melt and quench on a learned NEP in LAMMPS, and an anneal on PET-MAD-S 1.6, 6 runs (97 to 103 atoms): 721 to 846 s each on 4 vCPUs (Intel Xeon).", "r²SCAN+rVV10 relaxation in VASP, 6 runs (97 to 103 atoms): 329 to 1,596 s each on 16 vCPUs (AMD EPYC, Intel Xeon).", "r²SCAN response to a field in VASP, 4 runs (97 to 103 atoms): 1,169 to 3,361 s each on 16 vCPUs (AMD EPYC, Intel Xeon).", "r²SCAN+rVV10 force constants in VASP, 4 runs (97 to 103 atoms): 451 to 747 s each on 16 vCPUs (AMD EPYC, Intel Xeon).", "r²SCAN+rVV10 elastic constants in VASP, 6 runs (97 to 103 atoms): 667 to 1,955 s each on 16 vCPUs (AMD EPYC, Intel Xeon).", "HSE06 levels in VASP, 4 runs (97 to 103 atoms): 181 to 283 s each on 16 vCPUs (AMD EPYC, Intel Xeon).", "r²SCAN optical spectrum in VASP, 4 runs (97 to 103 atoms): 365 to 752 s each on 16 vCPUs (AMD EPYC, Intel Xeon)."]}